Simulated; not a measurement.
{"formula": "GeSi3O8", "space_group": "P3_221", "property": "point defect", "of": {"defect": "interstitial H"}, "method": {"name": "HSE06 supercell at one k-point, with the atoms held where r²SCAN left them after a search in PBEsol, and corrected for its size", "program": "VASP 6.6.1, with our DFT code for the band gap and the permittivities, and pydefect 0.10.1 for the correction", "known_error": "Hydrogen's levels were 0.09 eV from measured ones on average in eight semiconductors, though in wide gaps it came out deep where a shallow state is also seen."}, "notes": ["Charges from +1 to −1 were calculated, in a supercell of 72 atoms whose images lie 9.9 Å apart. There, at one mean-value k-point, away from Γ, VASP relaxed eleven defect structures with PBEsol, and then, with r²SCAN, the best at each charge that the defect held. A relaxation stops, often at its first step in the second functional, once it is predicted to gain under 4 meV more in the first or 8 meV in the second, and that gain is counted. One that runs out of steps may have up to 50 meV left. The size correction (after Kumagai and Oba) uses a static permittivity of 4.7 to 5.0 by axis.", "Only its likeliest places were calculated, so a lower one may have been missed. Only the nearest neighbours are listed, so longer bonds may be left out.", "The remaining notes are on the crystal's structure and ground state.", "The gap in r²SCAN is typically 20 to 30% too narrow, by our tests."], "caution": "Some of these results are doubtful; see the notes after them.", "values": {"host_band_gap_eV": 6.97, "stable_charges": [1, -1], "transition_levels": [{"charges": "+1/-1", "above_valence_band_eV": 4.67, "below_conduction_band_eV": 2.3}]}, "structure": {"cell": {"a": 9.877, "c": 5.465}, "sites": [["Ge", "3a", 0.2359, 0, "2/3"], ["Si", "3a", 0.7296, 0, "2/3"], ["Si", "6c", 0.232, 0.5026, 0.6811], ["O", "6c", 0.0582, 0.8527, 0.5585], ["O", "6c", 0.0658, 0.3701, 0.5717], ["O", "6c", 0.1408, 0.7072, 0.2306], ["O", "6c", 0.2095, 0.6407, 0.7957]], "relaxed_in": "r²SCAN", "starting_structure": "an ordered model of a disordered alloy, made by putting other elements into a structure from the Materials Project or the Crystallography Open Database and relaxing it with the learned potential PET-OMat"}, "ground_state": {"method": "r²SCAN", "program": "our DFT code", "energy_above_hull_meV_per_atom": 22, "magnetic_order": "none"}, "notes_on_the_results": {"notes": ["VASP then ran HSE06 on three of the defect's structures and on the perfect cell, with the atoms held. Those are the states that were stable in r²SCAN or might become so, and the hybrid hasn't tested any other charge. The valence-band top is the perfect cell's highest level, moved by r²SCAN's step from its k-point to the true top, and the gap of 7.0 eV is HSE06's by our DFT code.", "As the Fermi level rises through the gap, the defect's charge goes from +1 to −1. (+1/−1) lies 4.67 eV above the valence-band top and 2.30 eV below the conduction-band bottom. It takes more than one electron at once (negative U), and there the charge 0 lies 0.15 eV higher.", "Counting from the valence-band top, the study from r²SCAN's energies, in the same gap, has (+1/−1) at 4.59 eV.", "At a charge of +1, it has 1 O at 0.97 Å. At a charge of −1, it has 1 Ge at 1.55 Å.", "Not every starting structure settled in the search for a distortion that traps an electron at a charge of +1, so a lower state at a charge of 0 may have been missed.", "HSE06 often makes so wide a gap too narrow, by a few tenths of an eV or, in the widest, by over 2 eV, so levels may lie further from one edge or both than is given, and one just inside the true gap may be missed."]}, "run_times": {"this_property": ["Our DFT code, r²SCAN single point (36 atoms, 36 k-points): 25 s on 4 vCPUs (AMD EPYC).", "Our DFT code, HSE06 single point with band energies (36 atoms, 16 k-points, bands at 1 k-point): 73 s on 16 vCPUs (AMD EPYC).", "Our DFT code, r²SCAN single point with band energies (36 atoms, 45 k-points, bands at 4 k-points): 38 s on 4 vCPUs (AMD EPYC).", "Our DFT code, r²SCAN DFPT Γ-point phonons, permittivity and Born charges with their ground state (36 atoms, 36 k-points, 36-point k-mesh for the density and further k-points of its own for the field's response): 1.9 min on 16 vCPUs (AMD EPYC).", "pydefect, finite-size charge corrections, 19 runs: 2 to 4 s each on 4 vCPUs (AMD EPYC), summing to 51 s.", "Its runs, timed or not, include those on the perfect crystal, and the semilocal search for the defect's structures."]}}